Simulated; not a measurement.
{"formula": "Mn12N5", "space_group": "P-31m", "property": "electric field gradients and quadrupole couplings", "method": {"name": "r²SCAN", "program": "dft", "known_error": "In our tests on 74 crystals, none a known magnet or with a U, 83 quadrupole couplings lay typically 10% from the measured ones, but small ones can be far off, and in four salts with nearly degenerate d orbitals Fe's Mössbauer splittings were mostly 1.6 to 3 times too large."}, "notes": ["The gradients are for atoms at rest. Vzz is the tensor's principal value of largest size. A coupling is the size of eQVzz/h, for the isotope's tabulated quadrupole moment Q (Stone, IAEA, INDC(NDS)-0833, 2021). A site's number counts its element's sites in the structure's order.", "The remaining notes are on the crystal's structure and ground state.", "r²SCAN can give a metal moments that are too large, or that the real one lacks, and can choose the wrong order.", "r²SCAN's large moments on Mn made several metals' volumes over 5% too large in our tests."], "caution": "The crystal's structure or ground state is in some doubt; see the notes after the results.", "structure": {"cell": {"a": 9.896, "c": 4.604}, "sites": [["Mn", "6k", 0.167, 0, 0.2468], ["Mn", "6k", 0.3356, 0, 0.7478], ["Mn", "12l", 0.168, 0.5006, 0.2456], ["N", "1a", 0, 0, 0], ["N", "3f", 0.5, 0, 0], ["N", "6j", 0.1692, 0.8308, 0.5]], "relaxed_in": "r²SCAN", "starting_structure": "a guess, made by putting other elements into another crystal's structure, and relaxing or resizing it with learned potentials"}, "values": {"sites": {"Mn1": {"Vzz_1e21_V_per_m2": -5.8, "asymmetry": 0.59, "isotope": "55Mn", "quadrupole_coupling_size_MHz": 46.3, "highest_NQR_line_MHz": 13.1}, "Mn2": {"Vzz_1e21_V_per_m2": -5.63, "asymmetry": 0.78, "isotope": "55Mn", "quadrupole_coupling_size_MHz": 45.0, "highest_NQR_line_MHz": 12.3}, "Mn3": {"Vzz_1e21_V_per_m2": -6.09, "asymmetry": 0.34, "isotope": "55Mn", "quadrupole_coupling_size_MHz": 48.6, "highest_NQR_line_MHz": 14.3}, "N1": {"Vzz_1e21_V_per_m2": -1.0, "asymmetry": 0.68, "isotope": "14N", "quadrupole_coupling_size_MHz": 0.494, "highest_NQR_line_MHz": 0.455}, "N2": {"Vzz_1e21_V_per_m2": 0.93, "asymmetry": 0.52, "isotope": "14N", "quadrupole_coupling_size_MHz": 0.462, "highest_NQR_line_MHz": 0.407}, "N3": {"Vzz_1e21_V_per_m2": 0.75, "asymmetry": 0.24, "isotope": "14N", "quadrupole_coupling_size_MHz": 0.369, "highest_NQR_line_MHz": 0.299}}}, "ground_state": {"method": "r²SCAN", "program": "dft", "energy_above_hull_meV_per_atom": 44, "magnetic_order": "ferrimagnetic"}, "notes_on_the_results": {"notes": ["By Löwdin's projections, Mn1's d orbitals hold 5.62 electrons, and dxy + dx²−y² − (dxz + dyz)/2 − dz² is −0.02, with z along the axis of Vzz; Mn2's d orbitals hold 5.62 electrons, and dxy + dx²−y² − (dxz + dyz)/2 − dz² is −0.01, with z along the axis of Vzz; Mn3's d orbitals hold 5.63 electrons, and dxy + dx²−y² − (dxz + dyz)/2 − dz² is −0.02, with z along the axis of Vzz. These counts move charge from anions to cations, so they compare only between sites with like neighbours, and to about 0.03 electron. A positive imbalance makes Vzz more positive, but uneven p orbitals, which aren't counted, often outweigh it.", "At N1, N2 and N3, a coarser mesh of k-points may change the gradient by up to a quarter, or by 0.04 × 10²¹ V/m² where it is small.", "The gradients are those of the magnetic state, whose order, uneven filling of the orbitals or slight distortion can give a site a gradient or an asymmetry that the structure's symmetry forbids. Where it makes a site's atoms differ, the largest is given. Vzz runs from −5.80 to −4.01 at Mn1, from −5.63 to +4.34 at Mn2, from −6.09 to −4.95 at Mn3, from −0.81 to +0.93 at N2 and from +0.42 to +0.75 at N3. An NQR line leaves out the hyperfine field of that order, which would split it.", "The remaining notes are on the crystal's structure and ground state.", "A non-collinear magnetic order, of which none was calculated, is likely to be lower.", "In its magnetic order, a distortion strains the crystal by up to 0.9% and shifts atoms by up to 0.06 Å, which is averaged out in the structure that is given."]}, "run_times": {"this_property": ["r²SCAN single point with electric field gradients, 2 runs (34 atoms, spin-polarised): 2.0 min (144 k-points) and 3.6 min (256 k-points) on 16 vCPUs (AMD EPYC).", "r²SCAN single point (34 atoms, 210 k-points, spin-polarised): 4.0 min on 16 vCPUs (AMD EPYC).", "Together these used 2.6 vCPU-hours."]}}